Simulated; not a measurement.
{"formula": "Co2NiGa4", "space_group": "I4/mmm", "property": "magnetic ground state among collinear orders", "method": {"name": "r²SCAN", "program": "dft", "known_error": "On metals of V to Ni other than oxides and halides in our tests, it told rightly whether a magnet has a net moment or is an antiferromagnet in 82 of 96, made strong magnets' net moments 14% too large on average, and gave moments to 13 of 22 that have no magnetic order. Its competing phases and elements may have used any of our builds. Put on one zero, their energies agreed within 0.13 meV per atom in nine of ten, but about one magnetic run in fifty ended in another state."}, "notes": ["The moments are spins alone, and a site's is that within a sphere whose radius is about 0.4 of its atom's shortest bond.", "r²SCAN puts the magnetic metals Cr, Fe and Co too low in energy beside many of their compounds, so one that has been made can seem unstable, most of all where that element is among its competing phases.", "Plain r²SCAN's moments in the antiferromagnetic metals that we tested were about right where the measured ones are large, but 1 to 2 μB too high where those are about 2 μB or less. Plain r²SCAN also gives moments, small or large, to many metals that have no magnetic order."], "caution": "Some of these results are doubtful; see the notes after them.", "values": {"magnetic_order": "antiferromagnetic", "kind_of_order_is_decided_in_this_method": true, "net_moment_μB_per_formula_unit": 0.0, "site_moments_μB": {"Co": [0.78, -0.78]}, "list_of_orders": [{"order": "the ground state's order (spins opposed in none of the Co–Co pairs at 2.84 Å and all at 4.02 Å)", "energy_meV_per_magnetic_atom": -7.1}, {"order": "parallel spins", "energy_meV_per_magnetic_atom": 0}, {"order": "spins opposed in none of the Co–Co pairs at 2.84 Å and 3/4 at 4.02 Å", "energy_meV_per_magnetic_atom": 8.3}, {"order": "spins opposed in all of the Co–Co pairs at 2.84 Å and all at 4.02 Å (1.0 μB on Co)", "energy_meV_per_magnetic_atom": 14.7}]}, "structure": {"cell": {"a": 5.691, "c": 5.647}, "sites": [["Co", "4c", 0, 0.5, 0], ["Ni", "2a", 0, 0, 0], ["Ga", "8f", 0.25, 0.25, 0.25]], "relaxed_in": "r²SCAN", "starting_structure": "a calculated one from the Alexandria database"}, "ground_state": {"method": "r²SCAN", "program": "dft", "energy_above_hull_meV_per_atom": 57}, "notes_on_the_results": {"notes": ["By their coarse meshes of k-points, the list's energies can be several meV off.", "Spins are parallel out to 2.82 Å, and opposed in all of the Co–Co pairs at 4.02 Å and in all at 4.92 Å. The spins form alternating (100) layers, 2.8 Å apart.", "This is the lowest state found from ten collinear starts. The list's distances and energies, per Co, are from rougher runs with fewer k-points, on the structure relaxed from parallel spins. With the two compared states relaxed and with the full k-points, this state lies 15.0 meV per Co below parallel spins. The list leaves out further states, from +23 up."]}}